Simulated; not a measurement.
{"material": "amorphous SiO₂/largely crystalline HfO₂ with an oxide layer of 50% Gd and 50% Yb", "family": "dipole layers between amorphous silica and largely crystalline hafnia", "design": {"dopant": "Gd", "codopant": "Yb", "share": 50}, "added_cations_1e14_per_cm2": {"Gd": 3.63, "Yb": 3.63}, "method": "Learned potentials made this structure. NEP89 quenched the two films, and PET-MAD relaxed them, and then, with every mass set to 25 u, melted the middle of the stack at 5000 K, held it at 3200 K for 4.5 ps, cooled it to 1400 K in 9 ps and then to 100 K, and relaxed it. r²SCAN in VASP at 420 eV (PAW, Γ point, dipole correction) then relaxed it for up to 12 steps, towards 0.12 eV/Å. Atoms tagged 0 stayed where the potentials put them, and those tagged 2 moved as one body. A threshold shift is the vacuum step of a blank, which is the same stack with a layer of HfO₂, less this stack's. The learned potential is poor for open 4f shells, so it melted Y in place of Gd, and only the DFT relaxation tells the two apart. There Gd is trivalent, with its 4f electrons held in the core, so their levels are left out of the gap. The learned potential is poor for open 4f shells, so it melted Lu in place of Yb, and only the DFT relaxation tells the two apart. There Yb is trivalent, with its 4f electrons held in the core, so their levels are left out of the gap. Our DFT code has no PAW file of Eu, Gd or Yb with 4f in the core, so VASP calculated these cells. The undoped ones are our DFT code's.", "check_against_measurements": "This method missed its check: for six elements, differences between mean shifts were 0.32 V off, where 0.25 was allowed and predicting no change gives 0.44. That supports a large change's direction, and not its size. The other quantities are unchecked. Measured with Gd alone, in other stacks: about −0.35 V from a cap of unknown dose, though +0.11 V without the gate's silicon overlayer (Caraveo-Frescas et al., Applied Physics Letters, 2012). No measured shift was compared for Yb.", "limits": "There is no silicon channel, gate metal or fixed charge, and the layer was put at the interface by hand. The potentials have no explicit long-range electrostatics. PET-MAD's energies favour large dipoles more than r²SCAN's do, so it probably exaggerates differences between layers. The slab's free faces can set its gap. The melt's height is fixed by an assumed volume for each oxide, which the added thickness mostly repeats.", "note": "This is one small glass. Its step scatters from glass to glass by 0.6 to 1.2 V, depending on the layer, so only the mean of many is a prediction. A state's shares are of its weight inside VASP's PAW spheres, and another division would give other shares.", "zero_of_the_shifts": "The blank only adds HfO₂ to HfO₂, which should shift nothing, yet its vacuum step lies 0.26 ± 0.05 V from that of the stack with no layer, for an unknown cause. So the zero of these shifts is unsure by about that much, and those from the blank were mostly more negative than the measured ones.", "threshold_shift_of_all_cells_V": {"mean": -0.424, "standard_error": 0.083, "cells": 128, "mean_from_the_stack_with_no_layer": -0.159}, "r2SCAN": {"vacuum_step_hafnia_less_silica_eV": -1.37, "slab_gap_eV": 3.974, "highest_filled_state_shares": {"Si": 0.0, "O": 0.94, "Hf": 0.06, "Gd": 0.0, "Yb": 0.0}, "lowest_empty_state_shares": {"Si": 0.0, "O": 0.16, "Hf": 0.76, "Gd": 0.06, "Yb": 0.02}, "threshold_shift_V": -0.496, "largest_force_left_eV_per_angstrom": 0.319, "dopants": {"Gd": {"effective_coordination_number": 5.21, "oxygen_bond_angstrom": 2.296, "share_of_its_oxygens_on_Si": 0.25, "share_of_its_oxygens_on_Hf": 0.9}, "Yb": {"effective_coordination_number": 4.83, "oxygen_bond_angstrom": 2.17, "share_of_its_oxygens_on_Si": 0.6, "share_of_its_oxygens_on_Hf": 0.55}}, "Si_O_Si_bridges": 40, "oxygens_on_one_Si": 16, "O_O_bonds": 0}, "structure_from_the_learned_potentials": {"cell_angstrom": [10.5, 10.5, 29.0], "elements": "Si O O O O Si O Si O O O O O O O O Si O O O O Si Si O Si Si Si Si O O O O O O O O O Si O O O Si Si O O O Si O Si Si Si Si O O Si O O O O O O O Si Si O O Si Si O Si O O O O O O O Hf O O O O O O Hf Hf Hf Hf Hf Hf Hf O O Hf Hf Hf Hf Hf Hf Hf Hf Hf Hf O O O O O Hf O O O Hf O O Hf O O O O O O O O O O O O O Hf O O Hf O O O O O Hf O O O O O Gd O O O Yb O Gd O O O Yb O O Yb Yb Gd O O Gd O", "tags": "00000110011001011111111110001000100000011011111001110100100101001111111022111212111212111222212111111221221221112122111222122212221122221112211211111111111111111111", "positions_angstrom": [[9.438, 1.567, 7.205], [3.667, 6.087, 7.365], [10.252, 8.343, 5.585], [7.912, 2.169, 7.358], [0.241, 3.894, 8.486], [0.831, 9.384, 10.67], [2.884, 4.372, 14.468], [0.986, 3.529, 7.113], [6.335, 0.138, 7.12], [7.017, 4.034, 13.112], [1.558, 2.269, 16.009], [3.45, 8.221, 8.888], [4.907, 9.695, 5.228], [6.187, 8.251, 15.92], [9.073, 8.654, 8.084], [1.335, 5.736, 9.863], [2.31, 5.275, 11.039], [8.132, 1.446, 10.183], [1.863, 10.1, 9.611], [6.096, 1.802, 11.701], [1.458, 9.132, 12.132], [5.216, 5.548, 10.512], [9.929, 9.673, 15.518], [3.721, 4.982, 10.347], [10.389, 5.118, 9.486], [6.342, 1.71, 7.475], [2.511, 9.424, 8.298], [1.383, 8.343, 5.788], [7.579, 6.952, 14.295], [2.467, 2.821, 7.235], [5.47, 8.047, 7.168], [5.261, 2.635, 6.659], [4.369, 2.455, 15.508], [9.355, 0.16, 6.424], [1.267, 4.969, 6.439], [10.402, 2.577, 6.349], [9.43, 6.233, 8.825], [3.481, 10.419, 5.64], [10.253, 1.352, 8.599], [0.026, 2.124, 11.165], [5.526, 6.538, 9.261], [2.72, 5.62, 6.118], [3.594, 2.939, 14.159], [9.766, 4.574, 10.942], [5.884, 1.877, 9.015], [6.122, 10.094, 10.288], [0.166, 3.528, 11.903], [7.583, 8.795, 5.839], [6.082, 9.27, 6.304], [6.538, 1.12, 10.289], [1.75, 1.028, 14.958], [9.296, 7.747, 9.41], [2.229, 6.995, 5.354], [9.982, 10.256, 10.75], [9.071, 9.065, 6.496], [2.196, 9.582, 5.069], [10.097, 3.605, 13.411], [1.453, 8.596, 7.394], [3.56, 4.339, 5.452], [8.19, 7.796, 10.556], [3.37, 10.364, 7.28], [0.28, 8.026, 10.021], [4.518, 7.212, 8.177], [3.714, 2.834, 6.138], [0.351, 8.326, 15.247], [2.586, 6.36, 12.208], [7.141, 8.519, 14.593], [6.015, 3.343, 12.12], [2.546, 1.716, 13.714], [9.703, 1.208, 10.136], [6.094, 4.225, 10.724], [3.457, 1.497, 5.209], [0.281, 9.834, 21.904], [3.785, 2.06, 22.112], [2.092, 5.916, 20.215], [9.814, 2.245, 17.543], [1.601, 0.826, 18.761], [7.284, 0.588, 23.493], [5.423, 3.692, 20.238], [7.28, 9.834, 21.906], [7.483, 1.502, 16.261], [5.595, 8.276, 20.245], [6.767, 4.698, 17.781], [5.532, 6.994, 23.924], [7.344, 4.07, 19.663], [3.783, 0.586, 23.492], [8.337, 0.834, 17.88], [5.197, 10.028, 19.392], [1.4, 7.589, 13.353], [2.032, 8.425, 22.389], [9.033, 3.178, 22.408], [9.03, 4.552, 23.878], [2.033, 1.738, 23.928], [0.068, 7.028, 16.833], [5.532, 8.424, 22.388], [0.249, 9.611, 19.739], [0.254, 2.448, 19.318], [2.916, 1.52, 17.461], [7.064, 5.993, 16.162], [3.543, 4.414, 19.807], [2.719, 7.433, 18.99], [7.281, 5.844, 23.503], [3.782, 5.845, 23.502], [4.029, 5.93, 18.548], [9.031, 6.993, 23.924], [5.531, 9.799, 23.855], [6.954, 9.855, 18.563], [2.03, 4.552, 23.877], [5.533, 3.176, 22.409], [4.744, 1.113, 18.1], [0.694, 5.363, 16.068], [2.306, 7.309, 17.017], [0.282, 5.844, 23.502], [8.543, 7.044, 17.182], [3.78, 4.584, 21.923], [0.283, 0.588, 23.492], [0.367, 4.431, 18.561], [6.32, 9.067, 13.349], [9.813, 9.804, 17.146], [0.281, 4.586, 21.922], [5.532, 4.553, 23.877], [7.282, 4.586, 21.922], [3.984, 9.0, 18.238], [0.282, 2.063, 22.113], [9.035, 9.797, 23.856], [2.031, 6.994, 23.922], [3.296, 3.447, 17.94], [3.782, 7.308, 22.107], [0.281, 7.307, 22.105], [9.032, 8.423, 22.389], [2.031, 8.826, 20.293], [0.477, 7.407, 18.798], [2.034, 3.177, 22.408], [9.033, 1.736, 23.93], [7.282, 7.307, 22.106], [7.284, 2.062, 22.114], [9.204, 3.396, 20.322], [7.218, 2.243, 18.81], [0.014, 5.576, 20.042], [5.535, 1.737, 23.931], [2.033, 9.799, 23.857], [9.622, 0.746, 19.647], [9.162, 8.565, 20.281], [3.777, 9.833, 21.904], [3.979, 8.655, 16.032], [8.5, 5.843, 19.773], [3.16, 7.423, 14.472], [8.472, 9.441, 14.876], [5.981, 2.678, 16.994], [2.727, 0.037, 15.84], [10.091, 3.474, 15.748], [1.721, 3.948, 11.756], [5.105, 5.628, 15.628], [1.994, 3.149, 20.306], [8.659, 5.336, 13.276], [4.538, 3.483, 12.903], [8.362, 4.731, 15.394], [4.325, 5.841, 13.602], [6.436, 8.426, 11.363], [7.526, 7.733, 19.261], [0.266, 0.378, 14.742], [10.36, 6.559, 13.088], [3.01, 5.168, 16.52], [5.4, 6.512, 11.816]]}, "structure_after_r2SCAN": {"cell_angstrom": [10.5, 10.5, 29.0], "elements": "Si O O O O Si O Si O O O O O O O O Si O O O O Si Si O Si Si Si Si O O O O O O O O O Si O O O Si Si O O O Si O Si Si Si Si O O Si O O O O O O O Si Si O O Si Si O Si O O O O O O O Hf O O O O O O Hf Hf Hf Hf Hf Hf Hf O O Hf Hf Hf Hf Hf Hf Hf Hf Hf Hf O O O O O Hf O O O Hf O O Hf O O O O O O O O O O O O O Hf O O Hf O O O O O Hf O O O O O Gd O O O Yb O Gd O O O Yb O O Yb Yb Gd O O Gd O", "tags": "00000110011001011111111110001000100000011011111001110100100101001111111022111212111212111222212111111221221221112122111222122212221122221112211211111111111111111111", "positions_angstrom": [[9.438, 1.567, 7.205], [3.667, 6.087, 7.365], [10.252, 8.343, 5.585], [7.912, 2.169, 7.358], [0.241, 3.894, 8.486], [0.831, 9.457, 10.644], [3.227, 4.626, 14.471], [0.986, 3.529, 7.113], [6.335, 0.138, 7.12], [7.555, 3.933, 12.929], [2.006, 2.603, 16.004], [3.45, 8.221, 8.888], [4.907, 9.695, 5.228], [6.757, 8.568, 16.057], [9.073, 8.654, 8.084], [1.456, 5.766, 9.784], [2.432, 5.378, 11.007], [8.164, 1.575, 10.214], [1.858, 10.148, 9.574], [6.087, 1.929, 11.672], [1.532, 9.282, 12.08], [5.385, 5.642, 10.492], [10.277, 10.05, 15.42], [3.888, 5.062, 10.412], [10.476, 5.168, 9.451], [6.342, 1.71, 7.475], [2.511, 9.424, 8.298], [1.383, 8.343, 5.788], [7.847, 7.351, 14.104], [2.467, 2.821, 7.235], [5.47, 8.047, 7.168], [5.261, 2.635, 6.659], [4.815, 2.795, 15.544], [9.355, 0.16, 6.424], [1.267, 4.969, 6.439], [10.402, 2.577, 6.349], [9.43, 6.233, 8.825], [3.481, 10.419, 5.64], [10.253, 1.352, 8.599], [0.097, 2.209, 11.139], [5.592, 6.55, 9.185], [2.72, 5.62, 6.118], [4.007, 3.223, 14.186], [9.897, 4.688, 10.941], [5.882, 1.856, 9.018], [6.268, 10.133, 10.416], [0.303, 3.616, 11.862], [7.583, 8.795, 5.839], [6.082, 9.27, 6.304], [6.581, 1.186, 10.314], [2.17, 1.343, 14.966], [9.317, 7.752, 9.408], [2.229, 6.995, 5.354], [9.975, 10.322, 10.768], [9.071, 9.065, 6.496], [2.196, 9.582, 5.069], [10.3, 3.789, 13.369], [1.453, 8.596, 7.394], [3.56, 4.339, 5.452], [8.259, 7.785, 10.614], [3.37, 10.364, 7.28], [0.296, 8.072, 10.026], [4.518, 7.212, 8.177], [3.714, 2.834, 6.138], [0.648, 8.658, 15.177], [2.708, 6.503, 12.149], [7.491, 8.884, 14.608], [6.328, 3.464, 12.075], [3.008, 1.989, 13.721], [9.73, 1.285, 10.148], [6.331, 4.368, 10.695], [3.457, 1.497, 5.209], [0.927, 10.387, 21.833], [4.431, 2.613, 22.041], [2.718, 6.464, 20.211], [10.424, 2.818, 17.632], [2.199, 1.301, 18.748], [7.93, 1.141, 23.422], [6.044, 4.253, 20.188], [7.926, 10.387, 21.834], [8.274, 2.208, 16.236], [6.222, 8.782, 20.166], [7.244, 5.192, 17.746], [6.178, 7.548, 23.852], [7.956, 4.602, 19.608], [4.429, 1.139, 23.42], [8.954, 1.386, 17.929], [5.714, 10.45, 19.25], [1.594, 7.785, 13.31], [2.678, 8.978, 22.317], [9.679, 3.731, 22.337], [9.677, 5.105, 23.806], [2.68, 2.291, 23.857], [0.522, 7.369, 16.772], [6.179, 8.978, 22.317], [0.89, 10.151, 19.732], [0.906, 2.98, 19.321], [3.488, 1.916, 17.363], [7.409, 6.418, 16.114], [4.156, 4.927, 19.752], [3.233, 7.89, 18.86], [7.928, 6.397, 23.432], [4.428, 6.398, 23.431], [4.51, 6.377, 18.417], [9.678, 7.546, 23.852], [6.177, 10.352, 23.784], [7.514, 10.42, 18.475], [2.676, 5.105, 23.806], [6.18, 3.73, 22.338], [5.329, 1.534, 17.988], [0.958, 5.684, 15.975], [2.73, 7.659, 16.9], [0.928, 6.397, 23.43], [9.036, 7.409, 17.046], [4.426, 5.138, 21.852], [0.929, 1.141, 23.42], [1.161, 4.99, 18.558], [6.366, 9.41, 13.587], [10.166, 10.3, 17.026], [0.927, 5.139, 21.85], [6.178, 5.106, 23.806], [7.929, 5.139, 21.851], [4.529, 9.382, 18.095], [0.929, 2.616, 22.042], [9.681, 10.35, 23.785], [2.677, 7.547, 23.85], [3.874, 3.806, 17.955], [4.429, 7.861, 22.035], [0.927, 7.86, 22.034], [9.679, 8.976, 22.317], [2.663, 9.306, 20.208], [1.017, 7.892, 18.731], [2.68, 3.73, 22.337], [9.679, 2.29, 23.859], [7.928, 7.86, 22.034], [7.93, 2.615, 22.043], [9.84, 3.935, 20.253], [7.778, 2.782, 18.765], [0.651, 6.132, 19.999], [6.181, 2.29, 23.859], [2.68, 10.352, 23.785], [10.24, 1.268, 19.618], [9.79, 9.105, 20.227], [4.424, 10.386, 21.832], [4.461, 8.916, 15.838], [9.138, 6.336, 19.648], [3.4, 7.766, 14.313], [8.826, 9.835, 14.719], [6.553, 3.161, 16.958], [3.159, 0.344, 15.828], [10.229, 3.691, 15.611], [1.858, 4.033, 11.701], [5.434, 6.124, 15.54], [2.642, 3.67, 20.286], [8.85, 5.595, 13.128], [4.959, 3.82, 12.974], [8.551, 5.096, 15.248], [4.5, 6.119, 13.559], [6.641, 8.57, 11.596], [8.162, 8.279, 19.123], [0.679, 0.73, 14.685], [10.584, 6.714, 13.089], [3.248, 5.427, 16.54], [5.615, 6.649, 11.776]]}, "run_times": ["melt and quench of 2 cells with the learned potential PET-MAD, 64 runs (164 atoms): 2,868 to 4,470 s each on 4 vCPUs (AMD EPYC, Intel Xeon).", "r²SCAN relaxation in VASP, 128 runs (164 atoms): 917 to 5,126 s each on 16 vCPUs (AMD EPYC, Intel Xeon).", "HSE06 single point in VASP, 4 runs (164 atoms): 1,371 to 2,022 s each on 16 vCPUs (AMD EPYC, Intel Xeon)."]}